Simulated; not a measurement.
{"formula": "Eu3Sb4S9", "space_group": "Pnma", "property": "a calculation that gave no result", "of": "relaxed structure and ground state", "method": {"name": "vdW-DF3-opt2", "program": "VASP 6.6.1", "in_general": "The crystal is relaxed with density functional theory in VASP, a plane-wave PAW code, using vdW-DF3-opt2, a nonlocal van der Waals functional, with spin. DFT starts from a learned potential's guess (PET-MAD or PET-OMat) where that lies near the starting structure, and from the starting structure too where the guess goes far. A few collinear magnetic orders are tried wherever a moment survives, and the relaxation keeps the starting symmetry unless such an order lowers it. All this is at 0 K, for perfectly ordered crystals, without zero-point energy, spin–orbit coupling or a Hubbard U. VASP gives the energies, forces and stresses, and our own optimiser moves the atoms and the cell, with the stress corrected for the finite cutoff."}, "notes": ["Its times may leave out other runs that it had begun."], "structure": {"relaxed_in": null, "starting_structure": "a measured one from the Crystallography Open Database", "before_relaxation": {"space_group": "Pnma", "cell": {"a": 16.495, "b": 4.031, "c": 23.843}, "sites": [["Eu", "4c", 0.057, 0.25, 0.2335], ["Eu", "4c", 0.1222, 0.25, 0.0543], ["Eu", "4c", 0.3259, 0.25, 0.1731], ["Sb", "4c", 0.0879, 0.25, 0.8936], ["Sb", "4c", 0.1681, 0.25, 0.5052], ["Sb", "4c", 0.2542, 0.25, 0.8208], ["Sb", "4c", 0.4714, 0.25, 0.894], ["S", "4c", 0.0394, 0.25, 0.6956], ["S", "4c", 0.1372, 0.25, 0.3486], ["S", "4c", 0.2498, 0.25, 0.59], ["S", "4c", 0.2533, 0.25, 0.9647], ["S", "4c", 0.2971, 0.25, 0.7237], ["S", "4c", 0.3653, 0.25, 0.3006], ["S", "4c", 0.4369, 0.25, 0.0672], ["S", "4c", 0.4384, 0.25, 0.4635], ["S", "4c", 0.4481, 0.25, 0.6381]]}}, "notes_on_the_results": {"notes": ["It was stopped before it finished."]}, "run_times": {"this_calculation": ["The learned potential PET-OMat, first guess at the structure, which DFT may not use (64 atoms): 12 s on 4 vCPUs (AMD EPYC).", "VASP, vdW-DF3-opt2 single point, 2 runs (64 atoms, 6 k-points, spin-polarised, light settings): 54 to 69 min each on 32 vCPUs.", "The learned potential PET-OMat, finite-difference Hessian to precondition DFT's relaxation, 2 runs (64 atoms): 14 to 16 s each on 4 vCPUs (Intel Xeon).", "VASP, vdW-DF3-opt2 relaxation, unfinished, 2 runs (64 atoms, spin-polarised): 10 h (12 k-points) and 10 h (8 k-points) on 32 vCPUs (Intel Xeon).", "Together these used 706 vCPU-hours."]}}